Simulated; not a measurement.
{"formula": "C14H12N2O3S", "space_group": "P-1", "property": "relaxed structure and formation energy", "method": {"name": "r²SCAN+rVV10", "program": "dft", "known_error": "On molecular and organic crystals with hydrogen in our tests, none with a Hubbard U, it put 14 formation energies 0.1 eV per atom below their measured enthalpies, and made volumes 5% too small, on average. Its competing phases and elements may have used any of our builds. Put on one zero, their energies agreed within 0.13 meV per atom in nine of ten, but about one magnetic run in fifty ended in another state."}, "notes": ["The hull is built from a list of measured and predicted phases of these elements, in the same method. Most of those were relaxed by a learned potential and then loosely by DFT, which in a few left the potential's cell as it was.", "The formation energy leaves out zero-point energy, which matters with so much hydrogen.", "The cohesive energy is relative to free atoms, and not to free molecules.", "An organic compound can lie far above the hull and still keep, since its bonds change only over high barriers.", "The groups are judged by their atoms' distances, and leave out bonds to metals.", "A label such as C1 counts that element's sites, in the structure's order.", "The formation energy is relative to graphite, H₂ molecules, O₂ molecules, N₂ molecules and orthorhombic S₈.", "Our list of phases has no other structure of this formula, so none was compared.", "In a crystal of molecules, the gap in r²SCAN+rVV10 was typically 35 to 45% narrower than by G₀W₀ in our tests."], "values": {"formation_energy_eV_per_atom": -0.168, "energy_above_hull_meV_per_atom": 237, "cohesive_energy_eV_per_atom": 5.08, "band_gap_eV": 2.53, "gap_is_direct": false, "least_direct_gap_eV": 2.59, "density_g_per_cm3": 1.58, "volume_Å3_per_atom": 9.45, "magnetic_order": "none", "covalent_groups_of_non_metals_per_formula_unit": {"C14H12N2O3S": 1}, "dimensions_of_bonding": 0, "is_polar": false, "nearest_neighbours_Å": {"H–O": 1.0, "C–H": 1.08, "C–N": 1.3, "C–O": 1.34, "C–C": 1.38, "O–S": 1.43}, "neighbours": {"C1, C2, C4, C7, C8, C9 and C12": "1 H at 1.08 to 1.09 Å and 2 C at 1.38 to 1.40 Å (C–C–C 116 to 122°)", "C3": "1 O at 1.34 Å and 2 C at 1.39 and 1.40 Å", "C5": "3 C (2 at 1.40 and 1 at 1.50 Å)", "C6 and C11": "1 N at 1.39 to 1.40 Å and 2 C at 1.39 to 1.40 Å", "C10": "2 C at 1.39 Å (121° apart) and 1 S at 1.75 Å", "C13": "1 H at 1.08 Å and 2 N at 1.30 and 1.38 Å (N–C–N 113°)", "C14": "3 H (2 at 1.09 and 1 at 1.10 Å) and 1 C at 1.50 Å", "H1, H2, H4, H5, H6, H7, H8, H9, H10, H11 and H12": "1 C at 1.08 to 1.10 Å", "H3": "1 O at 1.00 Å, facing 1 N at 1.73 Å (O–H···N 153°)", "O1": "1 H at 1.00 Å and 1 C at 1.34 Å", "O2 and O3": "1 S at 1.43 Å", "N1": "2 C at 1.30 and 1.39 Å (106° apart)", "N2": "2 C at 1.38 and 1.40 Å (107° apart) and 1 S at 1.69 Å", "S": "2 O at 1.43 Å (122° apart), 1 N at 1.69 Å and 1 C at 1.75 Å"}, "lowest_mixture_of_other_formulas": [{"formula": "C", "share_of_atoms": 0.427}, {"formula": "(NH4)2S", "space_group": "Fm-3m", "share_of_atoms": 0.201, "formation_energy_eV_per_atom": -0.377, "structure_is_from": "OQMD"}, {"formula": "(NH4)2CO3·H2O", "space_group": "Pnma", "share_of_atoms": 0.177, "formation_energy_eV_per_atom": -0.855, "structure_is_from": "OQMD"}, {"formula": "H2O", "space_group": "R-3", "share_of_atoms": 0.156, "formation_energy_eV_per_atom": -1.067, "structure_is_from": "the Materials Project"}, {"formula": "(NH4)2S5", "space_group": "P2_1/c", "share_of_atoms": 0.039, "formation_energy_eV_per_atom": -0.3, "structure_is_from": "the Materials Project"}], "energy_above_that_mixture_meV_per_atom": 237}, "structure": {"cell": {"a": 4.864, "b": 11.148, "c": 11.802, "alpha": 75.4, "beta": 80.01, "gamma": 80.44}, "sites": [["C", "2i", 0.0118, 0.4627, 0.3108], ["C", "2i", 0.0132, 0.5836, 0.1107], ["C", "2i", 0.0496, 0.8996, 0.7235], ["C", "2i", 0.0566, 0.8499, 0.8439], ["C", "2i", 0.1327, 0.4828, 0.1922], ["C", "2i", 0.2007, 0.0007, 0.6706], ["C", "2i", 0.2193, 0.3369, 0.8543], ["C", "2i", 0.2095, 0.8973, 0.9089], ["C", "2i", 0.2176, 0.458, 0.6521], ["C", "2i", 0.3324, 0.3586, 0.7352], ["C", "2i", 0.3542, 0.0458, 0.7379], ["C", "2i", 0.3646, 0.9962, 0.8574], ["C", "2i", 0.3836, 0.1546, 0.55], ["C", "2i", 0.3867, 0.3985, 0.155], ["H", "2i", 0.0635, 0.2268, 0.1137], ["H", "2i", 0.0955, 0.3832, 0.3749], ["H", "2i", 0.1059, 0.1012, 0.419], ["H", "2i", 0.1038, 0.5995, 0.0183], ["H", "2i", 0.2045, 0.856, 1.0028], ["H", "2i", 0.3125, 0.2594, 0.9177], ["H", "2i", 0.3063, 0.474, 0.5598], ["H", "2i", 0.3833, 0.3032, 0.2079], ["H", "2i", 0.4036, 0.3976, 0.0617], ["H", "2i", 0.4496, 0.2245, 0.4727], ["H", "2i", 0.4219, 0.5693, 0.8328], ["H", "2i", 0.4877, 0.0316, 0.9066], ["O", "2i", 0.098, 0.1492, 0.3356], ["O", "2i", 0.2275, 0.8021, 0.2152], ["O", "2i", 0.2419, 0.6805, 0.4243], ["N", "2i", 0.2231, 0.0705, 0.555], ["N", "2i", 0.4757, 0.1444, 0.6568], ["S", "2i", 0.3789, 0.7417, 0.3121]], "relaxed_in": "r²SCAN+rVV10", "before_relaxation": {"source": "a measured one from the Crystallography Open Database", "space_group": "P-1", "cell": {"a": 4.93, "b": 11.347, "c": 11.935, "alpha": 75.22, "beta": 80.59, "gamma": 80.21}, "sites": [["C", "2i", 0.0103, 0.4627, 0.3129], ["C", "2i", 0.0166, 0.5824, 0.116], ["C", "2i", 0.0556, 0.9023, 0.7245], ["C", "2i", 0.0627, 0.8533, 0.843], ["C", "2i", 0.1325, 0.4817, 0.1968], ["C", "2i", 0.1995, 0.0031, 0.6727], ["C", "2i", 0.2102, 0.3382, 0.8513], ["C", "2i", 0.2104, 0.901, 0.9081], ["C", "2i", 0.2149, 0.4586, 0.6515], ["C", "2i", 0.3248, 0.359, 0.7341], ["C", "2i", 0.3461, 0.0487, 0.7398], ["C", "2i", 0.3572, 0.9993, 0.8583], ["C", "2i", 0.3759, 0.1551, 0.5528], ["C", "2i", 0.3838, 0.3976, 0.1612], ["H", "2i", 0.0349, 0.2143, 0.119], ["H", "2i", 0.0835, 0.3939, 0.3689], ["H", "2i", 0.09, 0.107, 0.405], ["H", "2i", 0.096, 0.5965, 0.0364], ["H", "2i", 0.2098, 0.8647, 0.9892], ["H", "2i", 0.2869, 0.2706, 0.9075], ["H", "2i", 0.2934, 0.4722, 0.5719], ["H", "2i", 0.3706, 0.3134, 0.2074], ["H", "2i", 0.3934, 0.3995, 0.0781], ["H", "2i", 0.4226, 0.2157, 0.4841], ["H", "2i", 0.4488, 0.5751, 0.8251], ["H", "2i", 0.459, 0.031, 0.9024], ["O", "2i", 0.0876, 0.1479, 0.3354], ["O", "2i", 0.2439, 0.801, 0.2135], ["O", "2i", 0.256, 0.6824, 0.4204], ["N", "2i", 0.2216, 0.0712, 0.5564], ["N", "2i", 0.4649, 0.147, 0.6594], ["S", "2i", 0.3922, 0.7418, 0.3104]]}}, "measured": ["Measured at 100 K: a = 4.930 Å, b = 11.347 Å, c = 11.935 Å, α = 75.22°, β = 80.59° and γ = 80.21° (Tanakit et al., Dalton transactions, 2012; COD 7019095). The relaxed volume is 4.2% smaller. In the measured cell, the relaxed fractional coordinates put every atom but H within 0.08 Å of its measured place, and every H within 0.21 Å. A measured place of H is often rough, above all where it was found with X-rays, which hardly see H and put it too near the atom that it is bonded to."], "notes_on_the_results": {"notes": ["DFT reaches this structure both by itself and after a learned potential has taken the relaxation's first steps. No distortion of lower symmetry was looked for, except any that an order of spins or orbitals brings, so the crystal may be unstable against one.", "The strongest bonds, judged by their lengths, form separate C₁₄H₁₂O₃N₂S groups, and the shortest contact between those is H–N at 1.73 Å. Between atoms other than H it is O–N at 2.66 Å.", "No moments survive from a start with parallel spins.", "The band gap is indirect, from the zone-boundary point k = (0.5, 0.5, 0.5) to the zone-boundary point k = (0.5, 0, 0). The least direct gap lies at a point near k = (0.5, 0, 0.17). Here k is in the reciprocal axes of the conventional cell."]}, "run_times": {"relaxation_and_ground_state": ["The learned potential PET-MAD, first guess at the structure, which DFT may not use (64 atoms): 37 s on 4 vCPUs (AMD EPYC).", "r²SCAN+rVV10 single point, 2 runs (64 atoms, 16 k-points, spin-polarised): 15 s each on 16 vCPUs (Intel Xeon).", "r²SCAN+rVV10 relaxation, 4 runs (64 atoms): from 22 s (12 k-points, 10 steps) to 42 s (16 k-points, 14 steps) on 16 vCPUs (Intel Xeon), summing to 2.1 min.", "r²SCAN+rVV10 single point with band energies, 2 runs (64 atoms, 16 k-points): 17 s (bands at 39 k-points) and 43 s (bands at 76 k-points) on 16 vCPUs (Intel Xeon).", "Together these used 60 vCPU-minutes."]}}